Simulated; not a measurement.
{"formula": "BaAg2AlS4", "space_group": "I222", "property": "Bader charges", "method": {"name": "r²SCAN, with Bader's analysis of the density", "program": "our DFT code", "known_error": "In our tests on over 100 crystals, our DFT code's and VASP's mean charges of an element differed by 0.01 e in the median, and by about 0.3 e at most, in perchlorates, where our DFT code's match a calculation with all the electrons."}, "notes": ["A Bader charge is not an oxidation state: in a salt it's usually smaller, and in an alloy it also counts how the atoms share the space.", "Our own script averages the atoms' charges, and gives any maximum of the density on a bond between two like atoms of a non-metal or metalloid to those atoms.", "Electrons between the atoms, as in an electride, count as an atom's unless the density has a maximum there."], "values": {"mean_charges_e": {"Ag": 0.45, "Ba": 1.51, "Al": 2.34, "S": -1.19}, "mean_basin_volumes_Å3": {"Ag": 20.6, "Ba": 25.3, "Al": 5.1, "S": 27.9}}, "structure": {"cell": {"a": 6.718, "b": 6.906, "c": 7.905}, "sites": [["Ag", "4i", 0, 0, 0.298], ["Ba", "2b", 0.5, 0, 0], ["Al", "2d", 0, 0.5, 0], ["S", "8k", 0.1939, 0.3073, 0.1611]], "relaxed_in": "r²SCAN", "starting_structure": "a calculated one from the Alexandria database"}, "ground_state": {"method": "r²SCAN", "program": "our DFT code", "energy_above_hull_meV_per_atom": 15, "magnetic_order": "none"}, "run_times": {"this_property": ["Our DFT code, r²SCAN single point with Bader charges (8 atoms, 500 k-points): 31 s on 4 vCPUs (AMD EPYC)."]}}